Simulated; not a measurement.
{"formula": "TeSe3O", "space_group": "P1", "property": "point defect", "of": {"defect": "F on O's site", "site": ["O", "1a", 0.7718, 0.6078, 0.887]}, "method": {"name": "r²SCAN+rVV10 supercell at one k-point, searched from several starting structures in PBEsol, relaxed in VASP, given its energies by single points in our DFT code, corrected for its size, and set against HSE06's band edges", "program": "VASP 6.6.1 for the supercells' structures, with our DFT code for their energies, our DFT code for the band edges and the permittivity, and pydefect 0.10.1 for the correction", "known_error": "Twenty donors' levels were 0.15 eV from measured ones on average, but the seven deeper than 0.1 eV were 0.4 off and the worst 1.4; formation energies were 0.5 eV off for Schottky and Frenkel pairs, nearly all in halides, and a like calculation of neutral oxygen vacancies was 0.8 eV off. All those tests but the oxygen vacancies' had VASP's energies for the supercells, and not our DFT code's. The cells weren't relaxed again in our DFT code, which would usually change the energies only slightly."}, "notes": ["Charges from +1 to −3 were calculated, in a supercell of 50 atoms whose images lie 11.1 Å apart. There, at one mean-value k-point, away from Γ, VASP relaxed 19 defect structures with PBEsol, and then, with r²SCAN+rVV10, the best at each charge that the defect held. A relaxation stops, often at its first step in the second functional, once it is predicted to gain under 4 meV more in the first or 8 meV in the second, and that gain is counted. One that runs out of steps may have up to 50 meV left. The size correction (after Kumagai and Oba) uses a static permittivity of 11 to 33 by axis. Of two sites it is on the one that is lowest at a charge of +1, by 0.48 eV in PBEsol. Its other charges were started only there, and on another site its levels may differ.", "Only the nearest neighbours are listed, so longer bonds may be left out.", "The remaining notes are on the crystal's structure and ground state.", "The gap in r²SCAN+rVV10 is typically 20 to 30% too narrow, by our tests.", "With spin–orbit coupling a gap in r²SCAN+rVV10 is usually too narrow, so it needn't be nearer the real one than the gap without."], "caution": "Some of these results are doubtful; see the notes after them.", "structure": {"cell": {"a": 4.292, "b": 6.213, "c": 9.954, "alpha": 101.27, "beta": 98.02, "gamma": 95.71}, "sites": [["Te", "1a", 0, 0, 0], ["Te", "1a", 0.3267, 0.5529, 0.8576], ["Se", "1a", 0.1193, 0.5622, 0.3597], ["Se", "1a", 0.2708, 0.9002, 0.7171], ["Se", "1a", 0.2645, 0.2219, 0.4055], ["Se", "1a", 0.4219, 0.3339, 0.0748], ["Se", "1a", 0.8498, 0.7148, 0.5411], ["Se", "1a", 0.8767, 0.9728, 0.251], ["O", "1a", 0.3326, 0.8015, 0.0154], ["O", "1a", 0.7718, 0.6078, 0.887]], "relaxed_in": "r²SCAN+rVV10", "starting_structure": "a calculated one from the Alexandria database"}, "values": {"host_band_gap_eV": 1.84, "stable_charges": [1, -1], "further_charges_may_be_stable": true, "transition_levels": [{"charges": "+1/-1", "above_valence_band_eV": 0.96, "below_conduction_band_eV": 0.88}], "formation_energy_with_fermi_level_at_valence_band_top_eV": {"+1": -0.64, "-1": 1.28}, "formation_energy_with_fermi_level_in_mid_gap_eV": 0.28, "growth_for_these_energies": {"favours_the_defect": "most", "chemical_potentials_from_elements_at_0_K_eV": {"F": -2.95, "O": -1.66}, "in_equilibrium_with": ["the phases into which the crystal would decompose, in its place", "elemental Se", "solid TeO₂ from the Materials Project", "solid TeSe₂ from the Materials Project", "solid Te₂O₃F₂ from the Materials Project"]}}, "ground_state": {"method": "r²SCAN+rVV10", "program": "our DFT code", "energy_above_hull_meV_per_atom": 111, "magnetic_order": "none"}, "notes_on_the_results": {"notes": ["Aligned by the mean electrostatic potential, HSE06's valence-band top lies 0.25 eV below r²SCAN+rVV10's, and its conduction-band bottom 0.23 eV above r²SCAN+rVV10's, whose gap is 1.36 eV with the supercell's settings. These values leave out spin–orbit coupling, which narrows the ground state's gap by 0.12 eV. Unless it is said below, a deep level stays put while those edges move, so its depth changes by that edge's shift.", "The formation energies and levels are from single points in our DFT code with r²SCAN+rVV10, at the same k-point, on the structures that VASP relaxed: the perfect cell's and the defect's at charges of +1, −1, −2 and −3, and also as the trapped electron distorts it. The elements' energies are our DFT code's too, as the chemical potentials are. The structures, the spins, the orbitals that decide which states count and the relaxation that follows a capture are VASP's. So are r²SCAN's own gap and band edges above.", "The level (+1/−1) takes more than one electron at once (negative U), and there the charge 0 lies 0.46 eV higher with its electron self-trapped (and its self-interaction taken out).", "At a charge of +1, it has 1 Te at 2.04 Å, where O had 1 Te at 1.88 Å, and lies 0.4 Å off the site. At a charge of −1, it has 2 Te at 2.25 to 2.35 Å, where O had 2 Te at 1.88 to 2.49 Å, and lies 1.6 Å off the site. At a charge of −3, it has 1 Te at 2.03 Å, where O had 1 Te at 1.88 Å (of which 1 Te is now 3.05 Å away), and lies 0.6 Å off the site, and one Te atom has moved 1.4 Å away from the defect's site.", "These energies put the crystal 111 meV per atom above its competing phases of other formulas, so it is taken as level with them, which narrows the chemical potentials' range or fixes them.", "At a charge of +1, −1 and −3 at least one starting structure didn't settle, or rearranged the whole cell, and is left out. Not every starting structure settled in the search for a distortion that traps an electron at a charge of +1, so a lower state at a charge of 0 may have been missed.", "These further numbers aren't settled. At a charge of 0 the search for a trapped electron found one that is bound by 0.51 eV, but its level reached the gap's other edge, where this method can't follow it. The distortion that traps the electron costs 0.93 eV, so that its light would peak at 0.40 eV.", "At a charge of −3, but for the move of the conduction-band bottom to HSE06's, electrons are bound hardly more deeply than in the perfect crystal, if at all, and may lie on the host. So that charge isn't counted. Whether a charge more negative than −1 is stable isn't known, since that turns on an energy that this method can't give.", "With the Fermi level at the valence-band top, the formation energy is 0.78 eV at a charge of 0. By these runs that charge is never stable.", "F₂ and O₂ are taken as no richer than at 1000 K and 1 bar, and all else is at 0 K. With the Fermi level less than 0.64 eV above the valence-band top, or near enough to the conduction-band bottom, its energy may be below zero, and if so it would form until it had pushed the Fermi level back. No growth is in equilibrium with so unstable a crystal. Its own atoms' chemical potentials are on average 0.11 eV higher than those that are used, and one element's may be many times that, which would shift the formation energies, but not the levels.", "At one or more charges, the potentials at the distant atoms, on which the correction for the supercell's size is aligned, disagree among themselves. So that correction is unusually uncertain there, and the values that it's likeliest to spoil aren't given."]}, "run_times": {"this_property": ["Our DFT code, r²SCAN single point, 2 runs (10 atoms): 13 s (40 k-points) and 36 s (162 k-points) on 4 vCPUs (Intel Xeon 6975P-C).", "Our DFT code, r²SCAN single point with band energies, 2 runs (10 atoms, 40 k-points): 20 s (bands at 97 k-points) and 48 s (bands at 155 k-points) on 4 vCPUs.", "Our DFT code, r²SCAN single point with band energies (10 atoms, 40 k-points, bands at 45 k-points): 3 s on one H100 GPU.", "Our DFT code, r²SCAN single point with band energies (10 atoms, 84 k-points, bands at 4 k-points): 9 s on 16 vCPUs (AMD EPYC).", "Our DFT code, HSE06 single point with band energies (10 atoms, 84 k-points, bands at 9 k-points): 4.6 min on 32 vCPUs (AMD EPYC).", "Our DFT code, r²SCAN DFPT Γ-point phonons, permittivity and Born charges with their ground state (10 atoms, 80 k-points, further k-points of its own for the field's response): 97 s on 16 vCPUs (AMD EPYC).", "pydefect, finite-size charge corrections, 34 runs: 2 to 4 s each on 4 vCPUs, summing to 84 s.", "Our DFT code, r²SCAN+rVV10 single point, 6 runs (50 atoms, 1 k-point): from 72 s (charged cell) to 2.3 min (spin-polarised, charged cell) on 4 vCPUs (Intel Xeon), summing to 8.9 min.", "Our DFT code, r²SCAN+rVV10 single point with band energies, 2 runs (10 atoms, 84 k-points): 61 s (bands at 4 k-points) and 66 s (bands at 15 k-points) on 4 vCPUs (Intel Xeon).", "Its runs, timed or not, include those on the perfect crystal, and any on an element, but not those behind its hull of competing phases."]}}